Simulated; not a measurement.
{"step": "CuI* → Cu* + I*", "face": "θ-CuAl₂(001)", "about": "Part of a network of reactions for the thermal atomic layer deposition of CuAl2 on itself. The slab was cut from the crystal at rev-vdW-DF2's lattice (a = 6.044, c = 4.870 Å), and is 7.1 Å thick, with its lowest 55% of atoms held and Al outermost. In rev-vdW-DF2 it had the lowest surface energy of 29 endings of 9 low-index faces that aren't polar, each in its smallest cell, at chemical potentials midway between those of the film's equilibria with its two neighbouring solids. In rev-vdW-DF2's tests of this slab with Cl, CO and an adatom, a finer k-mesh than the energies' moved an energy of adsorption by up to 0.07 eV (5.8%), a wider cell (where the site was the same) by 0.02 eV (1.8%), and more held layers by 0.10 eV (8.0%), where the percentages are of those energies' mean size. The film is taken to be this form of the crystal, though it may grow in another, or be amorphous.", "method": "Plane-wave PAW DFT in our DFT code. rev-vdW-DF2 made the structures and vibrations, from starts that learned potentials proposed, and r²SCAN+rVV10, optB88-vdW and RPBE are single points on those structures. optB88-vdW is close kin to rev-vdW-DF2, so their agreement shows little, and RPBE has no dispersion, so it binds large fragments too weakly. A star marks what is adsorbed. Each fragment is alone in its cell on a clean face, where a film that grows is crowded and rough. Energies are electronic, with no zero-point energy unless they say so. The slab is Al64Cu24, with its lowest 48 atoms held, in a cell of 1.46 nm² by 22.5 Å, with a dipole correction. Its k-mesh is 3×3 for structures and 3×3 for energies, which are extrapolated from a Gaussian smearing of 0.2 eV. Each energy had a search for lower electronic states. rev-vdW-DF2's also tested for a magnet, and the other methods have spin only where it found one. Wavenumbers are with the slab held still, so by the reduced mass the stretch of a bond to one of its atoms is too low, by up to about half where that atom is much the lighter. Reactants and products are each at their lowest found, and apart, from runs that aren't among those timed here. For a metal complex that any cycle doses, a whole silane, H2, O2, O3 and N2O, that is only among the forms in which it lands from the gas. Free molecules and solids were relaxed in rev-vdW-DF2 too, in cells and meshes of their own, and each method has one cutoff for them and the slab. Atoms count as bonded within 1.22 times the sum of their covalent radii plus 0.1 Å, and hollows of different stacking aren't told apart.", "search": "The learned potential PET-MAD began 18 scans and 40 guesses with the bonds half made, and refined the lowest, which it also tried at 24 other places. Another learned potential climbed from 32 copies of the lowest tops. DFT tried 4 of the lowest paths, and a lower one may exist. Moves between sites and conformers are taken to be faster than the step. One calculator jumped between all these structures, which is the likely cause of any warning on its trajectory's energy.", "known_errors": ["Against 15 barriers of small molecules on Ru, Rh, Ir and NiAl, derived from measurements (three are those of functionals that match molecular beams, one of them RPBE), the mean absolute error was 0.41 eV (46% of the mean size) in rev-vdW-DF2, 0.50 (55%) in r²SCAN+rVV10, 0.35 (39%) in optB88-vdW and 0.16 (18%) in RPBE. On average rev-vdW-DF2 put the 7 from the gas 0.56 eV (77%) too low, the 5 splittings on the surface 0.29 eV (31%) too low and the 3 recombinations 0.28 eV (22%) too high. In rev-vdW-DF2, 29 differences between them of over 0.2 eV (0.87 on average) were 58% off, and 86% had the right sign. So rev-vdW-DF2 missed our pass mark (0.2 eV and 25%, with differences under 50% off and 85% right in sign). RPBE met it. Trends between faces are barely tested. No measured case had a halogen, a precursor or a large ligand, or was on Mo or a silicide.", "In all 26 whole reactions that were checked against tabulated enthalpies (of metal halides, carbonyls and RuO₄), all four methods put the way from the gaseous precursor to the film too far uphill, by a mean 1.6 to 1.9 eV a molecule (47% to 57% of the mean size). Their spread doesn't show this error, and how it's shared among the steps is unknown.", "A random 162 steps were searched again on PET-MAD alone, about three times as hard and from another seed. In rev-vdW-DF2 its top was over 0.1 eV lower (about 14% of a typical barrier) in 24, and that much higher in 11. Only 10 of the lower ones were converged saddles that lead to the products, and those were at most 0.5 eV lower.", "As a test of the program alone, VASP made r²SCAN+rVV10 single points on the same structures for 1099 steps of smaller fragments without spin. Its barriers differed from our DFT code's by a mean 0.004 eV (0.6% of their mean size), and by at most 0.03."], "outcome": "The top is a saddle that was converged on DFT's forces, with a negative curvature along its mode. DFT relaxations from its two sides gave the structures before and after it. Those could stop at 0.05 eV/Å, so either may be a shelf and no true minimum.", "top_above_the_reactants_eV": {"rev-vdW-DF2": 0.31, "r²SCAN+rVV10": 0.12, "optB88-vdW": 0.28, "RPBE": 0.42, "range": "0.30 eV, 106% of their mean size (0.19 eV without RPBE)"}, "top_above_the_free_molecule_eV": {"rev-vdW-DF2": -2.88, "r²SCAN+rVV10": -3.39, "optB88-vdW": -2.9, "RPBE": -2.13, "range": "1.26 eV, 45% of their mean size (0.51 eV without RPBE)", "signs": "agree"}, "reaction_energy_eV": {"rev-vdW-DF2": 0.22, "r²SCAN+rVV10": 0.01, "optB88-vdW": 0.21, "RPBE": 0.34, "range": "0.33 eV, 169% of their mean size (0.21 eV without RPBE)", "signs": "too near zero to tell"}, "rates": {"about": "By transition-state theory, at kT/h over the highest in free energy of the top and the two sides, with no tunnelling, diffusion or count of equivalent paths. Where two fragments meet, a constant is per site, and is to be multiplied by both coverages. The adsorbate's atoms vibrate harmonically on a rigid slab, with imaginary modes and those under 50 cm⁻¹ raised to that, which understates the entropy of what is loosely bound.", "°C": [200, 300, 400], "forward": {"rev-vdW-DF2_zero_point_change_to_the_top_eV": 0.0, "rev-vdW-DF2_prefactor_over_the_top_at_300_°C_per_s": "1.0e+12", "log10_rate_constant_per_s": {"rev-vdW-DF2": [8.7, 9.3, 9.7], "r²SCAN+rVV10": [10.7, 11.0, 11.1], "optB88-vdW": [9.0, 9.5, 9.9], "RPBE": [7.5, 8.3, 8.9], "range": [3.2, 2.7, 2.2], "range_without_RPBE": [2.0, 1.7, 1.4]}}, "backward": {"rev-vdW-DF2_zero_point_change_to_the_top_eV": 0.0, "rev-vdW-DF2_prefactor_over_the_top_at_300_°C_per_s": "1.6e+12", "log10_rate_constant_per_s": {"rev-vdW-DF2": [11.2, 11.4, 11.5], "r²SCAN+rVV10": [11.1, 11.3, 11.4], "optB88-vdW": [11.4, 11.6, 11.7], "RPBE": [11.4, 11.5, 11.6], "range": [0.3, 0.3, 0.3], "range_without_RPBE": [0.3, 0.3, 0.3]}}, "from_the_gas": {"about": "Of an ideal gas that is trapped at every collision, and then either leaves or takes this step, on 15 sites a nm².", "collisions_per_site_and_s_at_10_Pa": [5900.0, 5300.0, 4900.0], "log10_chance_per_collision": {"rev-vdW-DF2": [0.0, 0.0, 0.0], "r²SCAN+rVV10": [0.0, 0.0, 0.0], "optB88-vdW": [0.0, 0.0, 0.0], "RPBE": [0.0, 0.0, 0.0], "range": [0.0, 0.0, 0.0], "range_without_RPBE": [0.0, 0.0, 0.0]}}}, "in_rev-vdW-DF2": {"apart": {"CuI*": "Cu to 4 Al and 1 Cu; I to 1 Al", "Cu*": "Cu to 4 Al and 2 Cu", "I*": "I to 2 Al"}, "along_the_path": {"before": {"eV_against_the_top_on_the_structures_mesh": -0.01, "parting_Cu1–I2_Å": 2.8, "bonded": "Cu to 4 Al and 2 Cu; I to 1 Al"}, "top": {"eV_against_the_top_on_the_structures_mesh": 0.0, "parting_Cu1–I2_Å": 3.01, "bonded": "Cu to 4 Al and 2 Cu; I to 1 Al"}, "after": {"eV_against_the_top_on_the_structures_mesh": -0.23, "parting_Cu1–I2_Å": 4.21, "bonded": "Cu to 6 Al and 2 Cu; I to 1 Al"}}, "at_the_top": {"bonds_to_the_slab_Å": {"Cu1–Al(s)": [2.39, 2.42, 2.45, 2.47], "Cu1–Cu(s)": [2.55, 2.55], "I2–Al(s)": [2.63]}, "own_bonds_Å": {"Cu1–I2": 3.01}, "bader_charge_e": -1.56, "bader_charges_e": {"Cu1": -0.95, "I2": -0.62}, "work_function_eV": {"clean": 4.06, "with_it": 4.25}, "d_band_centre_of_the_bonded_atoms_when_clean_eV": -3.8, "largest_move_of_a_slab_atom_Å": 0.92, "wavenumbers_cm-1": "18 19 92 110 167 188", "structure_Å": "Cu1 0.00 0.00 0.09; I2 1.42 -0.12 2.74; Al(s) -0.22 0.23 -2.37; Cu(s) -2.25 -0.70 -0.89; Cu(s) 0.74 2.23 -0.90; Al(s) -1.69 1.73 0.00; Al(s) -0.65 -2.28 0.38; Al(s) 2.33 0.69 0.41"}}, "doubts": ["Some of these results are doubtful; see the notes after them."], "notes_on_the_results": {"doubts": ["Cu* moves distant atoms of the slab by up to 0.63 Å, so its energy may include a change of the face itself.", "On a rigid slab the saddle has no imaginary mode, so its lowest one is left out of the rates.", "The top moves distant atoms of the slab by up to 0.51 Å, so its energy may include a change of the face itself."]}, "run_times": ["a search for a fragment's poses with the learned potential PET-MAD (90 atoms): 258 s on 16 vCPUs (AMD EPYC).", "a search for a step's saddles with the learned potential PET-MAD (90 atoms): 556 s on 16 vCPUs (AMD EPYC).", "rev-vdW-DF2 search for a saddle and its ends in our DFT code, with the learned potential PET-MAD choosing the steps, 2 runs (90 atoms): 651 to 1,083 s each on 16 vCPUs (AMD EPYC).", "rev-vdW-DF2 relaxation of a slab in our DFT code (88 atoms): 45 s on 16 vCPUs (AMD EPYC).", "rev-vdW-DF2 single point on a slab in our DFT code, with a search for lower electronic states, 3 runs (88 to 90 atoms): 23 to 289 s each on 16 vCPUs (AMD EPYC).", "r²SCAN+rVV10 single point on a slab in our DFT code, with a search for lower electronic states, 2 runs (88 to 90 atoms): 96 to 138 s each on 16 vCPUs (AMD EPYC).", "optB88-vdW single point on a slab in our DFT code, with a search for lower electronic states, 2 runs (88 to 90 atoms): 29 to 54 s each on 16 vCPUs (AMD EPYC).", "RPBE single point on a slab in our DFT code, with a search for lower electronic states, 2 runs (88 to 90 atoms): 28 to 40 s each on 16 vCPUs (AMD EPYC).", "searches for saddles and their ends with a learned potential, and not DFT (90 atoms): 21 s on one shared H100.", "rev-vdW-DF2 force constants of an adsorbate by finite differences in our DFT code (90 atoms): 234 s on 16 vCPUs (AMD EPYC)."]}